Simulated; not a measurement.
{"material": "amorphous Si₃N₄", "defect": "La in place of Si", "method": "These results are calculated by density functional theory, in the hybrid HSE06 unless a key names another functional. The film is modelled by 6 periodic cells, with no surface, which were chosen from 32 for a low energy, a wide gap and few dangling bonds. First learned NEP potentials quenched them from the melt at about 20 K/ps and a chosen density, with springs against gas molecules, and the learned PET-MAD-S 1.6 annealed those. r²SCAN then aged each by keeping whichever of over 100 local disturbances lowered it, and r²SCAN+rVV10 relaxed it to zero stress. Plain r²SCAN then relaxed its atoms once more. Each site is a random Si atom of a cell. The film only relaxes about the defect, and isn't melted or annealed with it, so an impurity that was there during growth may be bonded otherwise. Our plane-wave PAW DFT code relaxed each charge at fixed volume and spin, first in r²SCAN (500 eV) from distorted starts and from the neighbouring charges' structures, and then in HSE06 (450 eV) from the best of those, at Γ. Spin–orbit coupling and zero-point motion are left out. Charged cells have Kumagai and Oba's correction, and vertical levels that of Gake et al., both in our own code, with the film's dielectric constants from perturbation theory in r²SCAN, at Γ in one to three of its cells.", "known_error": "In our tests, mostly on vacancies, H and main-group guests in oxides and nitrides, a site's thermodynamic level in HSE06 moved by 0.05 eV in VASP at the same structures (root mean square), by 0.2 in a cell four times as large, and by 0.2 with 60% more starts, which moved a mean of six sites by 0.1. Most hardly moved, and a few by 1 eV or more. Those starts moved HSE06's vertical levels by 0.4 eV, and formation energies in both HSE06 and r²SCAN by 0.2, apart from two sites in Si₃N₄. Where we compared them, HSE06's gaps of such cells lay from about 1.5 eV under measured ones (SiO₂ and AlN) to about 1 over (Nb₂O₅), so whether a level near an edge is in a real film's gap isn't settled.", "check_against_measurements": "We found no measured level of an identified defect in an amorphous nitride. In HSE06, eleven vertical levels in amorphous oxides were 0.9 eV from measured absorption, photoemission and detrapping energies (root mean square), which misses our bar of 0.6, though an absorption also has the attraction that these leave out. The error in a change was 1.2 eV, against 2.1 for predicting none. HSE06's thermodynamic levels in two silicate glasses failed against redox potentials in melts: under 80% of pairs were in order, and changes were worse than predicting none. A melt compensates each charge and these cells don't, and the errors follow the defect's charge, by about 1 eV for each unit.", "definitions": "A level is the Fermi level at which two relaxed charges are equal in energy, whatever barrier lies between them. A vertical level keeps the atoms of its first charge, and has no attraction between electron and hole. Each method's edges are its own highest filled and lowest empty levels of the same cell with nothing added. They can be tail states, and they and the film's own traps can lie on the miscoordinated atoms that a fast quench leaves. U is the level at which a charge gains an electron less that at which it loses one. It is given only at sites where every carrier is on or beside the defect, and the spin on the La changes in both steps with no bond between anions made or broken, so its mean needn't be the difference of the mean levels. A carrier counts as spread if under about half of it lies in a sphere of 15 atoms' volume. So small a cell can't hold a shallow, hydrogen-like state. A state with no unpaired electron is spin-restricted. Each method has its own state of each charge, which is the lowest that it found, except that one with a spread carrier has to be 0.7 eV lower to count, and one with a carrier trapped elsewhere 0.5 eV. Charges that weren't tried can be lower, as the film itself can trap further carriers. A bond is any contact within 0.45 Å of the covalent radii's sum that no third atom bridges at over 80°. Formation energies have the Fermi level at the method's own valence edge, and exchange atoms with double hcp La and Si. They leave out what the glass itself gained, where undoing the defect shows a gain. If the La held all the change, its formal valence would be the charge plus 4. An atom's spin or share is that in its Voronoi cell.", "charges_tried": ["0", "−1"], "site": "6 of 6", "place_angstrom": [9.39, 6.96, 10.65], "bonds_of_the_Si_that_was_there_in_r2scan": "N at 1.71, N at 1.72, N at 1.80, N at 1.82 Å", "the_host_cells_atoms_by_number_of_bonds_in_r2scan": {"N": {"2": 1, "3": 60, "4": 3}, "Si": {"4": 46, "5": 2}}, "structure_before_relaxing_made_from_the_r2scan_host": {"lattice_angstrom": [[10.866, -0.088, 0.295], [-0.088, 10.494, 0.04], [0.295, 0.04, 10.724]], "positions_angstrom": {"N1": [0.56, 8.47, 8.02], "N2": [6.77, 1.31, 4.65], "N3": [5.46, 4.02, 6.15], "N4": [11.08, 0.32, 6.67], "N5": [6.6, 5.44, 7.87], "N6": [0.58, 2.93, 6.94], "N7": [1.44, 10.17, 0.39], "N8": [7.88, 6.0, 10.3], "N9": [8.5, 2.17, 2.71], "N10": [9.16, 0.1, 4.57], "N11": [7.4, 5.54, 5.11], "N12": [8.8, 4.0, 6.97], "N13": [10.14, 1.67, 0.5], "N14": [2.56, 9.46, 6.2], "N15": [0.53, 8.18, 5.36], "N16": [10.78, 8.97, 2.85], "N17": [2.85, 3.93, 5.92], "N18": [7.27, 5.29, 2.46], "N19": [3.77, 9.6, 8.88], "N20": [6.74, 8.08, 8.52], "N21": [9.9, 2.83, 4.82], "N22": [2.49, 5.02, 10.79], "N23": [3.82, 8.86, 0.98], "N24": [2.73, 0.16, 2.77], "N25": [8.17, 10.1, 2.03], "N26": [4.64, 6.51, 2.17], "N27": [5.17, 9.72, 3.69], "N28": [9.37, 2.07, 8.68], "N29": [5.74, 4.02, 1.01], "N30": [5.74, 1.39, 2.04], "N31": [5.2, 10.49, 7.02], "N32": [3.22, 2.82, 1.86], "N33": [2.08, 2.42, 10.16], "N34": [2.97, 1.57, 7.5], "N35": [4.16, 4.04, 8.75], "N36": [0.48, 3.46, 2.01], "N37": [10.99, 0.88, 2.86], "N38": [0.36, 0.39, 8.91], "N39": [8.87, 3.8, 0.54], "N40": [10.94, 6.4, 10.22], "N41": [3.0, 8.14, 3.52], "N42": [2.31, 6.0, 8.01], "N43": [2.71, 6.46, 5.18], "N44": [4.73, 4.79, 3.91], "N45": [5.19, 7.09, 4.96], "N46": [8.89, 6.88, 6.83], "N47": [2.33, 7.55, 10.11], "N48": [9.02, 7.32, 1.6], "N49": [9.65, 6.61, 4.09], "N50": [7.03, 9.1, 5.88], "N51": [7.68, 1.71, 10.8], "N52": [6.64, 2.66, 8.36], "N53": [9.05, 9.47, 7.54], "N54": [0.88, 6.53, 1.98], "N55": [0.31, 5.39, 5.89], "N56": [9.08, 8.6, 9.98], "N57": [6.46, 8.27, 0.68], "N58": [6.57, 10.36, 9.38], "N59": [4.82, 1.87, 10.21], "N60": [4.96, 6.52, 9.99], "N61": [7.26, 7.85, 3.43], "N62": [4.25, 1.96, 4.33], "N63": [1.7, 2.18, 4.42], "N64": [8.2, 1.24, 6.52], "Si65": [0.89, 9.34, 6.56], "Si66": [2.95, 9.13, 10.43], "Si67": [10.32, 6.74, 5.67], "Si68": [1.88, 3.47, 0.88], "Si69": [6.73, 0.32, 6.06], "Si70": [2.07, 5.41, 6.33], "Si71": [3.76, 9.37, 2.68], "Si72": [5.75, 5.49, 5.22], "Si73": [10.85, 1.45, 8.01], "Si74": [4.27, 3.53, 5.05], "Si75": [6.41, 1.53, 9.67], "Si76": [9.79, 2.87, 1.7], "Si77": [5.62, 3.99, 7.84], "Si78": [1.17, 6.35, 0.41], "Si79": [3.48, 2.45, 9.13], "Si80": [1.11, 10.22, 2.11], "Si81": [9.62, 10.22, 3.07], "Si82": [3.46, 5.54, 9.41], "Si83": [1.24, 7.14, 8.8], "Si84": [5.44, 9.52, 8.44], "Si85": [6.53, 6.42, 9.26], "Si86": [8.01, 6.3, 3.68], "Si87": [8.48, 1.75, 4.43], "Si88": [5.54, 5.07, 2.37], "Si89": [2.92, 1.78, 3.28], "Si90": [7.44, 4.7, 0.83], "Si91": [7.69, 8.43, 1.91], "Si92": [6.12, 8.46, 4.52], "Si93": [4.84, 7.47, 0.77], "Si94": [11.19, 2.34, 3.77], "Si95": [7.95, 5.44, 6.74], "Si96": [9.18, 2.37, 10.31], "Si97": [10.43, 7.3, 2.68], "Si98": [4.79, 2.54, 1.08], "Si99": [10.35, 3.78, 6.24], "Si100": [3.87, 6.66, 3.83], "Si101": [8.17, 2.56, 7.61], "Si102": [7.41, 8.99, 9.97], "Si103": [7.93, 8.29, 7.11], "Si104": [7.45, 1.14, 1.7], "Si105": [10.16, 9.35, 8.9], "Si106": [2.25, 8.09, 5.03], "Si107": [3.48, 10.44, 7.3], "Si108": [5.49, 0.96, 3.66], "Si109": [2.04, 2.47, 6.17], "Si110": [0.99, 1.05, 10.33], "Si111": [9.46, 0.06, 6.2], "La112": [9.39, 6.96, 10.65]}}, "gap_in_hse06_ev": 3.91, "gap_in_r2scan_ev": 3.02, "levels": [{"charges": "0/−1", "above_valence_edge_in_hse06_ev": 0.85, "below_conduction_edge_in_hse06_ev": 3.06, "above_valence_edge_in_r2scan_ev": 0.35, "notes_on_hse06": ["Here the spin changes on the atoms beside the La, and hardly on the La itself."]}], "vertical_levels": [{"from_charge": "0", "to_charge": "−1", "above_valence_edge_in_hse06_ev": 1.74, "below_conduction_edge_in_hse06_ev": 2.17}, {"from_charge": "−1", "to_charge": "0", "above_valence_edge_in_hse06_ev": 0.12, "below_conduction_edge_in_hse06_ev": 3.79}], "states_in_hse06": [{"charge": "0", "unpaired_electrons": 1, "carriers": "on or beside the defect", "lowest_of_the_charges_tried_at_fermi_levels": "below 0.85 eV", "formation_energy_in_r2scan_ev": 1.63, "bonds_of_the_added_La": "N at 2.24, N at 2.32, N at 2.32, N at 2.50, N at 2.75, N at 2.79 Å", "atoms_with_most_spin": [{"atom": "N40", "spin": 0.64, "from_the_added_atom_angstrom": 2.2, "bonds": "Si at 1.73, Si at 1.83, La at 2.24 Å"}, {"atom": "N42", "spin": 0.19, "from_the_added_atom_angstrom": 4.5, "bonds": "Si at 1.74, Si at 1.83, Si at 1.89 Å"}], "unpaired_electrons_tried_in_either_method": [1], "starts": {"HSE06": 4, "r²SCAN": 9}, "largest_force_ev_per_angstrom": 0.027, "relaxed_positions_of_atoms_that_moved_over_0.15_angstrom": {"N5": [6.5, 5.5, 7.7], "N8": [7.48, 5.6, 10.19], "N22": [2.76, 5.0, 10.87], "N29": [5.59, 3.91, 1.12], "N40": [11.59, 5.83, 9.75], "N42": [2.6, 6.09, 7.92], "N47": [2.31, 7.71, 10.15], "N48": [8.81, 7.31, 1.91], "N54": [0.4, 6.41, 1.49], "N56": [9.11, 8.9, 10.11], "N61": [7.08, 7.87, 3.45], "Si78": [1.37, 6.27, 0.24], "Si82": [3.61, 5.45, 9.38], "Si83": [1.55, 7.24, 8.69], "Si86": [8.03, 6.4, 3.5], "Si90": [7.23, 4.54, 0.83], "La112": [9.59, 6.49, 10.54]}}, {"charge": "−1", "unpaired_electrons": 0, "lowest_of_the_charges_tried_at_fermi_levels": "above 0.85 eV", "formation_energy_in_r2scan_ev": 1.98, "correction_included_in_hse06_ev": -0.04, "bonds_of_the_added_La": "N at 2.17, N at 2.33, N at 2.37, N at 2.50, N at 2.77, N at 2.94 Å", "unpaired_electrons_tried_in_either_method": [0], "starts": {"HSE06": 2, "r²SCAN": 6}, "largest_force_ev_per_angstrom": 0.012, "relaxed_positions_of_atoms_that_moved_over_0.15_angstrom": {"N5": [6.47, 5.51, 7.66], "N8": [7.44, 5.51, 10.14], "N22": [2.74, 5.0, 10.86], "N29": [5.59, 3.9, 1.15], "N40": [11.48, 5.89, 9.83], "N42": [2.64, 6.12, 7.87], "N43": [2.6, 6.43, 5.07], "N48": [8.83, 7.34, 1.97], "N54": [0.49, 6.43, 1.6], "N56": [9.1, 8.94, 10.12], "N61": [7.05, 7.87, 3.45], "Si78": [1.29, 6.26, 0.22], "Si83": [1.48, 7.14, 8.71], "Si85": [6.4, 6.35, 9.17], "Si86": [8.03, 6.41, 3.5], "Si90": [7.22, 4.52, 0.82], "La112": [9.54, 6.51, 10.58]}}]}